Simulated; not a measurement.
{"formula": "FeRh6Al5", "space_group": "Cmmm", "property": "magnetic ground state among collinear orders", "method": {"name": "r²SCAN", "program": "dft", "known_error": "On metals of V to Ni other than oxides and halides in our tests, it told rightly whether a magnet has a net moment or is an antiferromagnet in 82 of 96, made strong magnets' net moments 14% too large on average, and gave moments to 13 of 22 that have no magnetic order. Its competing phases and elements may have used any of our builds. Put on one zero, their energies agreed within 0.13 meV per atom in nine of ten, but about one magnetic run in fifty ended in another state."}, "notes": ["The moments are spins alone, and a site's is that within a sphere whose radius is about 0.4 of its atom's shortest bond.", "A label such as Rh1 counts that element's sites, in the structure's order.", "r²SCAN puts the magnetic metals Cr, Fe and Co too low in energy beside many of their compounds, so one that has been made can seem unstable, most of all where that element is among its competing phases.", "Plain r²SCAN's moments in the antiferromagnetic metals that we tested were about right where the measured ones are large, but 1 to 2 μB too high where those are about 2 μB or less. Plain r²SCAN also gives moments, small or large, to many metals that have no magnetic order."], "caution": "Some of these results are doubtful; see the notes after them.", "values": {"magnetic_order": "antiferromagnetic", "kind_of_order_is_decided_in_this_method": true, "net_moment_μB_per_formula_unit": 0.0, "site_moments_μB": {"Fe": [3.41, -3.41], "Rh1": [0.27, -0.27], "Rh2": [0.12, -0.12]}, "list_of_orders": [{"order": "the ground state's order (spins opposed in none of the Fe–Fe pairs at 4.22 Å, none at 5.95 Å and all at 6.67 Å)", "energy_meV_per_magnetic_atom": -23}, {"order": "parallel spins", "energy_meV_per_magnetic_atom": 0}, {"order": "spins opposed in none of the Fe–Fe pairs at 4.22 Å, all at 5.95 Å and all at 6.67 Å", "energy_meV_per_magnetic_atom": 13.8}, {"order": "spins opposed in none of the Fe–Fe pairs at 4.22 Å, all at 5.95 Å and none at 6.67 Å", "energy_meV_per_magnetic_atom": 20}, {"order": "spins opposed in all of the Fe–Fe pairs at 4.22 Å, none at 5.95 Å and half at 6.67 Å", "energy_meV_per_magnetic_atom": 34}]}, "structure": {"cell": {"a": 4.216, "b": 12.657, "c": 5.953}, "sites": [["Fe", "2a", 0, 0, 0], ["Rh", "4l", 0, 0.5, 0.251], ["Rh", "8n", 0, 0.1673, 0.2508], ["Al", "2d", 0, 0, 0.5], ["Al", "4i", 0, 0.3342, 0], ["Al", "4j", 0, 0.3333, 0.5]], "relaxed_in": "r²SCAN", "starting_structure": "a guess, made by putting other elements into another crystal's structure, and relaxing or resizing it with learned potentials"}, "ground_state": {"method": "r²SCAN", "program": "dft", "energy_above_hull_meV_per_atom": 5}, "notes_on_the_results": {"notes": ["By their coarse meshes of k-points, the list's energies can be several meV off.", "Spins are parallel out to 5.95 Å, and opposed in all of the Fe–Fe pairs at 6.67 Å and in none at 7.29 Å. The spins form alternating (010) layers, 6.3 Å apart.", "This is the lowest state found from seven collinear starts. The list's distances and energies, per Fe, are from rougher runs with fewer k-points, on the structure relaxed from parallel spins. With the full k-points, and relaxed only where that promised a gain, this state lies 22 meV per Fe below parallel spins. Relaxing this order promised next to no gain, so its structure is the one to which the parallel start relaxed. The list leaves out further states, from +37 up."]}}